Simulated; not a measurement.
{"formula": "Ni3PtSi4", "space_group": "P2_1/m", "property": "core-level shift in X-ray photoemission", "of": {"line": "Pt 4f", "reference": "platinum, in space group 225"}, "method": {"name": "r²SCAN without spin–orbit coupling, with a core electron lifted to the Fermi level on one atom in a supercell of 64 atoms, and the valence electrons relaxed (ΔSCF). Our own script subtracts the reference crystal's result", "program": "VASP 6.6.1", "known_error": "In our tests on 43 lines of metals it missed the measured shifts by 0.3 eV on average, and Pd's and Pt's in intermetallics were about 0.6 too high."}, "notes": ["A positive shift is a higher binding energy than the reference's. The initial-state part is from the level's depth in the ground state, and the screening part is positive where the hole is screened less well than in the reference. Satellites, vibrations and surfaces are left out.", "The level's depth is from the crystal's own cell, and the screening part from two runs of the supercell with the same settings, with the hole and without. There the hole's atom is a species of its own, and the others may have softer PAW files.", "The reference was calculated at its measured structure."], "structure": {"cell": {"a": 5.217, "b": 3.423, "c": 11.401, "beta": 90.28}, "sites": [["Ni", "2e", 0.0028, 0.25, 0.3506], ["Ni", "2e", 0.5063, 0.25, 0.9011], ["Ni", "2e", 0.5065, 0.25, 0.4096], ["Pt", "2e", 0.0048, 0.25, 0.8423], ["Si", "2e", 0.1781, 0.25, 0.5401], ["Si", "2e", 0.2009, 0.25, 0.0415], ["Si", "2e", 0.6632, 0.25, 0.219], ["Si", "2e", 0.676, 0.25, 0.6957]], "relaxed_in": "r²SCAN", "starting_structure": "an ordered model of a disordered alloy, made by putting other elements into a structure from the Materials Project or the Crystallography Open Database and relaxing it with the learned potential PET-OMat"}, "values": {"binding_energy_from_the_fermi_level_eV": 73.12, "binding_energy_shift_eV": 2.05, "initial_state_part_eV": 1.26, "screening_part_eV": 0.79, "counted_from": "the Fermi level", "reference_counted_from": "the Fermi level"}, "ground_state": {"method": "r²SCAN", "program": "our DFT code", "energy_above_hull_meV_per_atom": 6, "magnetic_order": "none"}, "run_times": {"this_property": ["VASP, r²SCAN ground state with its core levels, 2 runs: 17 s (1 atom, 24×24×24 k-mesh) and 7.9 min (16 atoms, 420 k-points) on 16 vCPUs (AMD EPYC).", "VASP, r²SCAN ΔSCF core-level binding energy from a ground state and a core-hole run, 2 runs: 4.8 min (27 atoms, 4×4×4 k-mesh) and 12 min (64 atoms, 30 k-points) on 16 vCPUs (AMD EPYC).", "Together these used 6.6 vCPU-hours.", "Its runs, timed or not, include those on its reference."]}}